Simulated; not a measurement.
{"molecule": "Zr(OMe)3(SMe)", "what": "How (methanethiolato)trimethoxozirconium ionises, takes up an electron and breaks into ions, in the gas", "formula": "C4H12O3SZr", "ligands": {"OMe": "methoxo", "SMe": "methanethiolato"}, "about": "Each species is calculated as one molecule in vacuum, in its lowest form found. Molecules are chosen to fill series, and some have never been made.", "series": ["The ions of M(OMe)3(SMe), in the gas", "The ions of Zr(SMe)X3, in the gas", "The ions of Zr(OMe)3X, in the gas", "The ions of Zr(OMe)₄₋ₙ(SMe)ₙ, in the gas", "Ions by the loss of OMe from M(OMe)3(SMe), in the gas", "Ions by the loss of X from Zr(SMe)X3, in the gas", "Ions by the loss of OMe from Zr(OMe)3X, in the gas", "Ions by the loss of SMe from M(OMe)3(SMe), in the gas", "Ions by the loss of SMe from Zr(SMe)X3, in the gas", "Ions by the loss of X from Zr(OMe)3X, in the gas"], "method": {"program": "PySCF 2.15.1, with density fitting. Our own code converges most of its orbitals, by direct minimisation, moves the atoms, and does some of its sums in a faster order.", "structures": "Relaxed in ωB97X-D3(BJ) and def2-TZVP (def2-SVP on C and H past 12 atoms), with core potentials beyond Kr, and with diffuse s and p functions for an anion. Differences of its forces gave the harmonic vibrations. Hirshfeld's charges and spins rest on spherical, spin-restricted Hartree–Fock atoms in their ground configurations, with fractional fillings.", "search": "A neutral's shapes, conformers and spins were searched with the learned potential OrbMol-v2, and then with DFT. Each ion was relaxed in its likely spins, first in def2-SVP, from the neutral's structure, from forms that the potential proposed and, with up to 8 atoms, from stretched and bent ones. SMe⁺ also started with a hydrogen moved on to the radical's N, O or S. An ion is given in the lowest form that any start reached, even if its bonds changed. Other isomers weren't searched for, and may lie lower. For Zr(OMe)2(SMe)⁺, a low form with other bonds that the search had passed over was then tried in ωB97M-V. Whatever its spin, such a further form is given only if, with the shared terms, it's over 0.05 eV below the first in ωB97M-V, and below it in another functional too.", "energies": "Differences of single points on those structures, with all electrons and scalar relativity (X2C), in x2c-TZVPPall with diffuse s, p and d functions (on H, x2c-TZVPall with a diffuse s). Each electronic state is the lowest found in ωB97X-D3(BJ), and the other methods start from it. Open shells are unrestricted, and so is a singlet where that was found to lower it. The main method is ωB97M-V, whose VV10 term is added after convergence, and B2GP-PLYP is a double hybrid. Each species has the spin that is lowest in ωB97M-V, unless all three other functionals put another lower. PBE0, and r²SCAN more so, tend to spread a hole or an extra electron too widely, which makes such ions too stable. An anion counts only if it holds its electron, in ωB97M-V and at its own structure, since the energy of one that doesn't depends on the basis.", "shared_terms": "Every method's value includes the same spin–orbit shift, from two-component X2C with Boettger's screening, in a split-valence basis, with 30% exact and 70% non-collinear Slater exchange, whose spin part is scaled where a transition metal's spin would otherwise change. In tests that scaling itself lowered a state by up to 0.14 eV (2% of an ionisation energy), and which states had it isn't recorded. The shift can also miss much of a degenerate level's lowering, which matters most in small radicals of heavy metals. Adiabatic values and thresholds are for 0 K, with the same unscaled zero-point energies. Vertical ones have none. An affinity is positive where the anion lies below the neutral.", "neutrals_whose_search_was_refined_in_PBE0-D3(BJ)_in_dft": ["Zr(OMe)3(SMe)", "OCH3", "Zr(OMe)3", "SMe"]}, "checks_against_measurements": ["On 24 measured vertical ionisation energies of transition metals' compounds (d⁰ and d¹⁰ halides and oxides, metallocenes and two carbonyls), ωB97M-V is off by a mean of 0.22 eV (2.3%), which passes the limit of 5% that was set beforehand, as do its trends. It had no case like this one, so this counts as unchecked.", "On 23 measured adiabatic ionisation energies of transition metals' compounds (small oxides, carbonyls, Cp compounds and three monofluorides), ωB97M-V is off by a mean of 0.22 eV (2.9%), which passes the limit of 5% that was set beforehand, as do its trends. It had no case like this one, so this counts as unchecked.", "On 36 measured adiabatic electron affinities of transition metals' compounds (mostly oxides and carbonyls, with only two halides), ωB97M-V is off by a mean of 0.20 eV (9.8%), which passes the limit of 12% that was set beforehand, as do its trends. It had no case like this one, so this counts as unchecked.", "On 14 measured vertical detachment energies (two thirds of them of metal halides' closed-shell anions), ωB97M-V is off by a mean of 0.13 eV (2.7%), but that is too few to judge. It gave no value for 1 more. Its mean signed error is -2.0%, and its largest is 0.22 eV. Its differences between related molecules are 17% off, and 5 of the 5 that are clearly not zero have the right sign. The other methods' mean errors are PBE0-D3(BJ) 11.1% on 14, r²SCAN-D4 15.0% on 14, B2GP-PLYP-D3(BJ) 5.4% on 14, CCSD(T) 1.2% on 14.", "On 16 measured thresholds of dissociative ionisation (of halomethanes, three hydrides and three carbonyls), ωB97M-V is off by a mean of 0.25 eV (2.1%), which passes the limit of 3% that was set beforehand, as do its trends. It had no case like this one, so this counts as unchecked.", "Vertical affinities and the other thresholds have no check of their own."], "check_of_the_search": "120 of these molecules, of up to 25 atoms, were drawn at random and calculated again from other starts, with twice the search. Of 63 main-group ones, 59 kept their ionisation energies and adiabatic affinity within 0.05 eV (about 0.5% of an ionisation energy), and in 1 a value changed by over 0.2 eV or only one search found the ion. Of 57 with a transition metal, 54 kept their ionisation energies and adiabatic affinity within 0.05 eV (about 0.5% of an ionisation energy), and in none a value changed by over 0.2 eV or only one search found the ion.", "check_in_a_second_code": "Psi4 1.11 repeated ωB97M-V's single points for 56 small molecules drawn at random, from its own first guess and with no search for the electronic state. Of 99 adiabatic ionisation energies and affinities, 88 agree within 0.02 eV (about 0.2% of an ionisation energy, or 1% of an affinity), and 9 differ by over 0.1 eV. In 8 of those Psi4's total energies are the higher, as they would be if it stopped in a higher state. The median difference is 0.3 meV. ", "ionisation": {"vertical_ionisation_energy": {"eV": {"ωB97M-V": 8.4, "PBE0-D3(BJ)": 8.23, "r²SCAN-D4": 8.06, "B2GP-PLYP-D3(BJ)": 8.31}, "agreement": "They agree on its sign, and span 0.34 eV (4% of ωB97M-V's).", "of_which_eV": {"spin–orbit": 0.0}}, "adiabatic_ionisation_energy": {"eV": {"ωB97M-V": 7.9, "PBE0-D3(BJ)": 7.8, "r²SCAN-D4": 7.75, "B2GP-PLYP-D3(BJ)": 7.82}, "agreement": "They agree on its sign, and span 0.15 eV (2% of ωB97M-V's).", "of_which_eV": {"zero-point": 0.0, "spin–orbit": 0.0}}, "the_ion's_relaxation_from_the_neutral's_structure_in_ωB97M-V_eV": -0.5, "the_orbital_that_is_emptied_in_ωB97M-V": {"percent_on": {"S 3p": 83, "H 1s": 5, "O 2p": 5, "Zr 4d": 5}, "rms_radius_Å": 1.6, "without_that_electron_it_is_a": "doublet"}}, "attachment": {"adiabatic_electron_affinity": {"eV": {"ωB97M-V": -0.1, "PBE0-D3(BJ)": -0.09, "r²SCAN-D4": -0.01, "B2GP-PLYP-D3(BJ)": -0.2}, "agreement": "They leave its sign open, as one is within 0.05 eV of zero, and span 0.19 eV (190% of ωB97M-V's).", "of_which_eV": {"zero-point": 0.06, "spin–orbit": 0.0}}, "anion's_vertical_detachment_energy": {"eV": {"ωB97M-V": 1.16, "PBE0-D3(BJ)": 1.15, "r²SCAN-D4": 1.14, "B2GP-PLYP-D3(BJ)": 1.06}, "agreement": "They agree on its sign, and span 0.10 eV (9% of ωB97M-V's).", "of_which_eV": {"spin–orbit": 0.0}}, "the_extra_electron's_orbital_in_the_relaxed_anion_in_ωB97M-V": {"percent_on": {"Zr 4d": 61, "Zr 5s": 27}, "rms_radius_Å": 1.9, "without_that_electron_it_is_a": "singlet"}, "notes": ["At the neutral's structure, Zr(OMe)3(SMe)⁻ isn't bound in these calculations, so no vertical affinity is given.", "In ωB97M-V the anion lies above the neutral and a free electron, so it's at best metastable.", "With its dipole of 2.8 D in ωB97M-V, the neutral may hold an electron very weakly at its own structure, farther out than these bases reach."]}, "breaking": {"a_threshold_is": "The least energy that an electron has to bring, for two parts at rest in their lowest forms. An ion can appear later than that, since no barrier or rate of breaking is calculated, and attachment happens only at the molecule's resonances, which aren't calculated either. A negative threshold means that the step gives out energy. To break a bond into neutrals or an ion pair, an electron usually has to excite the molecule first, which can take several eV more than the energy given. Only the breaks that are listed were calculated, and another, such as one within a ligand or the loss of H2 or HX, may need less.", "breaks": [{"parts": [{"species": "Zr(OMe)2(SMe)", "name": "(methanethiolato)dimethoxozirconium", "spins": {"Zr(OMe)2(SMe)": "doublet", "Zr(OMe)2(SMe)⁺": "singlet", "Zr(OMe)2(SMe)⁻": "singlet"}, "in_ωB97M-V_eV": {"adiabatic ionisation energy": 6.03, "adiabatic electron affinity": 0.4}}, {"species": "OCH3", "name": "methoxy radical", "spins": {"OCH3": "doublet", "OCH3⁺": "singlet", "OCH3⁻": "singlet"}, "in_ωB97M-V_eV": {"adiabatic ionisation energy, to OCH3⁺ (rearranged)": 7.17, "adiabatic electron affinity": 1.46}, "notes": ["OCH3⁺ has 1 stretched or broken C–H bond (1.89 Å) and 1 new O–H contact at a bonding distance (0.98 Å).", "In the search's def2-SVP, the lowest form with the neutral's bonds is a triplet 3.5 eV higher, which may not be a minimum."]}], "thresholds": [{"bond dissociation energy at 0 K": "Zr(OMe)3(SMe) → Zr(OMe)2(SMe) + OCH3", "eV": {"ωB97M-V": 4.88, "PBE0-D3(BJ)": 4.71, "r²SCAN-D4": 4.69, "B2GP-PLYP-D3(BJ)": 5.01}, "agreement": "They agree on its sign, and span 0.32 eV (7% of ωB97M-V's).", "of_which_eV": {"zero-point": -0.14, "spin–orbit": 0.0}}, {"dissociative ionisation": "e⁻ + Zr(OMe)3(SMe) → Zr(OMe)2(SMe)⁺ + OCH3 + 2 e⁻", "eV": {"ωB97M-V": 10.91, "PBE0-D3(BJ)": 10.71, "r²SCAN-D4": 10.66, "B2GP-PLYP-D3(BJ)": 10.95}, "agreement": "They agree on its sign, and span 0.29 eV (3% of ωB97M-V's).", "of_which_eV": {"zero-point": -0.1, "spin–orbit": 0.0}, "dissociation_energy_of_Zr(OMe)3(SMe)⁺_into_these_in_ωB97M-V_eV": 3.01}, {"dissociative ionisation": "e⁻ + Zr(OMe)3(SMe) → Zr(OMe)2(SMe) + OCH3⁺ (rearranged) + 2 e⁻", "eV": {"ωB97M-V": 12.06, "PBE0-D3(BJ)": 12.08, "r²SCAN-D4": 12.13, "B2GP-PLYP-D3(BJ)": 12.18}, "agreement": "They agree on its sign, and span 0.12 eV (1% of ωB97M-V's).", "of_which_eV": {"zero-point": -0.03, "spin–orbit": 0.0}, "dissociation_energy_of_Zr(OMe)3(SMe)⁺_into_these_in_ωB97M-V_eV": 4.15}, {"dissociative attachment": "e⁻ + Zr(OMe)3(SMe) → Zr(OMe)2(SMe)⁻ + OCH3", "eV": {"ωB97M-V": 4.48, "PBE0-D3(BJ)": 4.4, "r²SCAN-D4": 4.42, "B2GP-PLYP-D3(BJ)": 4.58}, "agreement": "They agree on its sign, and span 0.18 eV (4% of ωB97M-V's).", "of_which_eV": {"zero-point": -0.19, "spin–orbit": 0.0}, "dissociation_energy_of_Zr(OMe)3(SMe)⁻_into_these_in_ωB97M-V_eV": 4.39}, {"dissociative attachment": "e⁻ + Zr(OMe)3(SMe) → Zr(OMe)2(SMe) + OCH3⁻", "eV": {"ωB97M-V": 3.42, "PBE0-D3(BJ)": 3.34, "r²SCAN-D4": 3.3, "B2GP-PLYP-D3(BJ)": 3.51}, "agreement": "They agree on its sign, and span 0.21 eV (6% of ωB97M-V's).", "of_which_eV": {"zero-point": -0.17, "spin–orbit": 0.0}, "dissociation_energy_of_Zr(OMe)3(SMe)⁻_into_these_in_ωB97M-V_eV": 3.32}, {"ion pair": "e⁻ + Zr(OMe)3(SMe) → Zr(OMe)2(SMe)⁺ + OCH3⁻ + e⁻", "eV": {"ωB97M-V": 9.45, "PBE0-D3(BJ)": 9.34, "r²SCAN-D4": 9.27, "B2GP-PLYP-D3(BJ)": 9.45}, "agreement": "They agree on its sign, and span 0.18 eV (2% of ωB97M-V's).", "of_which_eV": {"zero-point": -0.13, "spin–orbit": 0.0}}]}, {"parts": [{"species": "Zr(OMe)3", "name": "trimethoxozirconium", "spins": {"Zr(OMe)3": "doublet", "Zr(OMe)3⁺": "singlet", "Zr(OMe)3⁻": "singlet"}, "in_ωB97M-V_eV": {"adiabatic ionisation energy": 5.87, "adiabatic electron affinity": 0.25}}, {"species": "SMe", "name": "methanethiyl radical", "spins": {"SMe": "doublet", "SMe⁺": "singlet", "SMe⁻": "singlet"}, "in_ωB97M-V_eV": {"adiabatic ionisation energy, to SMe⁺ (rearranged)": 7.86, "adiabatic electron affinity": 1.8}, "notes": ["SMe⁺ has 1 stretched or broken C–H bond (2.25 Å) and 1 new S–H contact at a bonding distance (1.35 Å).", "In the search's def2-SVP, the lowest form with the neutral's bonds is a triplet 1.2 eV higher, which may not be a minimum."]}], "thresholds": [{"bond dissociation energy at 0 K": "Zr(OMe)3(SMe) → Zr(OMe)3 + SMe", "eV": {"ωB97M-V": 3.63, "PBE0-D3(BJ)": 3.57, "r²SCAN-D4": 3.54, "B2GP-PLYP-D3(BJ)": 3.71}, "agreement": "They agree on its sign, and span 0.17 eV (5% of ωB97M-V's).", "of_which_eV": {"zero-point": -0.09, "spin–orbit": -0.01}}, {"dissociative ionisation": "e⁻ + Zr(OMe)3(SMe) → Zr(OMe)3⁺ + SMe + 2 e⁻", "eV": {"ωB97M-V": 9.5, "PBE0-D3(BJ)": 9.44, "r²SCAN-D4": 9.41, "B2GP-PLYP-D3(BJ)": 9.53}, "agreement": "They agree on its sign, and span 0.12 eV (1% of ωB97M-V's).", "of_which_eV": {"zero-point": -0.05, "spin–orbit": -0.01}, "dissociation_energy_of_Zr(OMe)3(SMe)⁺_into_these_in_ωB97M-V_eV": 1.6}, {"dissociative ionisation": "e⁻ + Zr(OMe)3(SMe) → Zr(OMe)3 + SMe⁺ (rearranged) + 2 e⁻", "eV": {"ωB97M-V": 11.48, "PBE0-D3(BJ)": 11.57, "r²SCAN-D4": 11.53, "B2GP-PLYP-D3(BJ)": 11.62}, "agreement": "They agree on its sign, and span 0.14 eV (1% of ωB97M-V's).", "of_which_eV": {"zero-point": -0.11, "spin–orbit": 0.0}, "dissociation_energy_of_Zr(OMe)3(SMe)⁺_into_these_in_ωB97M-V_eV": 3.58}, {"dissociative attachment": "e⁻ + Zr(OMe)3(SMe) → Zr(OMe)3⁻ + SMe", "eV": {"ωB97M-V": 3.37, "PBE0-D3(BJ)": 3.36, "r²SCAN-D4": 3.38, "B2GP-PLYP-D3(BJ)": 3.41}, "agreement": "They agree on its sign, and span 0.05 eV (1% of ωB97M-V's).", "of_which_eV": {"zero-point": -0.15, "spin–orbit": -0.01}, "dissociation_energy_of_Zr(OMe)3(SMe)⁻_into_these_in_ωB97M-V_eV": 3.27}, {"dissociative attachment": "e⁻ + Zr(OMe)3(SMe) → Zr(OMe)3 + SMe⁻", "eV": {"ωB97M-V": 1.83, "PBE0-D3(BJ)": 1.87, "r²SCAN-D4": 1.85, "B2GP-PLYP-D3(BJ)": 1.99}, "agreement": "They agree on its sign, and span 0.16 eV (9% of ωB97M-V's).", "of_which_eV": {"zero-point": -0.08, "spin–orbit": 0.0}, "dissociation_energy_of_Zr(OMe)3(SMe)⁻_into_these_in_ωB97M-V_eV": 1.73}, {"ion pair": "e⁻ + Zr(OMe)3(SMe) → Zr(OMe)3⁺ + SMe⁻ + e⁻", "eV": {"ωB97M-V": 7.7, "PBE0-D3(BJ)": 7.75, "r²SCAN-D4": 7.71, "B2GP-PLYP-D3(BJ)": 7.8}, "agreement": "They agree on its sign, and span 0.10 eV (1% of ωB97M-V's).", "of_which_eV": {"zero-point": -0.04, "spin–orbit": 0.0}}]}], "notes": ["In ωB97M-V the lowest dissociative ionisation here is e⁻ + Zr(OMe)3(SMe) → Zr(OMe)3⁺ + SMe + 2 e⁻, at 9.50 eV. It's the lowest in the other methods too.", "In ωB97M-V the lowest dissociative attachment here is e⁻ + Zr(OMe)3(SMe) → Zr(OMe)3 + SMe⁻, at 1.83 eV. It's the lowest in the other methods too."]}, "structures": [{"species": "Zr(OMe)3(SMe)", "spin": "singlet", "in_ωB97X-D3(BJ)": {"parts": [{"part": "Zr", "count": 1, "Hirshfeld_charge_e": 0.75}, {"part": "OMe", "count": 3, "distances_Å": {"Zr–O": 1.914}, "Hirshfeld_charge_e": -0.18}, {"part": "SMe", "count": 1, "distances_Å": {"Zr–S": 2.446}, "Hirshfeld_charge_e": -0.17}], "angles_degrees": {"O–Zr–O": [110, 111], "O–Zr–S": [107, 109]}, "zero_point_energy_eV": 4.46, "atoms_Å": "Zr 0.000 0.000 0.000; C 3.207 -0.731 0.334; O 1.847 -0.409 0.286; H 3.392 -1.713 -0.135; H 3.550 -0.774 1.382; H 3.806 0.030 -0.197; C -0.314 2.789 -1.770; O -0.205 1.611 -1.030; H 0.685 3.181 -2.030; H -0.848 3.561 -1.190; H -0.871 2.610 -2.707; C -1.535 -2.518 -1.521; O -0.905 -1.450 -0.881; H -0.814 -3.326 -1.735; H -2.338 -2.930 -0.884; H -1.983 -2.191 -2.476; C -2.607 0.641 1.380; S -1.007 0.340 2.203; H -3.345 -0.099 1.718; H -2.558 0.569 0.278; H -2.966 1.651 1.621"}}, {"species": "Zr(OMe)3(SMe)⁺", "spin": "doublet", "⟨S²⟩_in_ωB97M-V": 0.75, "starts_relaxed": {"by the learned potential": 36, "by DFT": 3}, "in_ωB97X-D3(BJ)": {"parts": [{"part": "Zr", "count": 1, "Hirshfeld_charge_e": 0.88, "Hirshfeld_spin": 0.03}, {"part": "OMe", "count": 3, "distances_Å": {"Zr–O": 1.895}, "Hirshfeld_charge_e": -0.11, "Hirshfeld_spin": 0.01}, {"part": "SMe", "count": 1, "distances_Å": {"Zr–S": 2.659}, "Hirshfeld_charge_e": 0.45, "Hirshfeld_spin": 0.95}], "angles_degrees": {"O–Zr–O": [114, 116], "O–Zr–S": [100, 107]}, "zero_point_energy_eV": 4.464, "atoms_Å": "Zr 0.000 0.000 0.000; C 3.097 -0.511 1.020; O 1.739 -0.250 0.708; H 3.420 -1.445 0.534; H 3.208 -0.618 2.110; H 3.728 0.321 0.671; C -0.391 2.832 -1.648; O -0.273 1.681 -0.830; H -1.010 3.584 -1.134; H -0.869 2.567 -2.603; H 0.606 3.257 -1.842; C -1.207 -2.585 -1.656; O -0.761 -1.490 -0.874; H -0.396 -3.321 -1.766; H -2.064 -3.063 -1.157; H -1.519 -2.230 -2.650; C -0.465 1.743 2.885; S -1.383 0.355 2.243; H -0.988 2.172 3.749; H -0.312 2.497 2.096; H 0.526 1.366 3.194"}}, {"species": "Zr(OMe)3(SMe)⁻", "spin": "doublet", "⟨S²⟩_in_ωB97M-V": 0.75, "starts_relaxed": {"by the learned potential": 36, "by DFT": 3}, "in_ωB97X-D3(BJ)": {"parts": [{"part": "Zr", "count": 1, "Hirshfeld_charge_e": 0.46, "Hirshfeld_spin": 0.86}, {"part": "OMe", "count": 3, "distances_Å": {"Zr–O": 2.001}, "Hirshfeld_charge_e": -0.35, "Hirshfeld_spin": 0.04}, {"part": "SMe", "count": 1, "distances_Å": {"Zr–S": 2.574}, "Hirshfeld_charge_e": -0.4, "Hirshfeld_spin": 0.04}], "angles_degrees": {"O–Zr–O": [95, 101, 158], "O–Zr–S": [84, 92, 143]}, "zero_point_energy_eV": 4.403, "atoms_Å": "Zr 0.000 0.000 0.000; C 2.781 0.041 1.721; O 1.794 0.365 0.808; H 3.466 -0.739 1.325; H 2.353 -0.345 2.668; H 3.403 0.926 1.973; C 0.828 2.643 -1.509; O 0.117 1.459 -1.377; H 1.759 2.639 -0.906; H 0.228 3.520 -1.185; H 1.115 2.820 -2.567; C -2.262 -2.218 -0.919; O -1.520 -1.071 -0.727; H -2.213 -2.565 -1.973; H -1.910 -3.057 -0.282; H -3.334 -2.054 -0.679; C -2.430 -1.022 2.355; S -0.691 -0.502 2.428; H -2.998 -0.418 1.633; H -2.895 -0.906 3.348; H -2.519 -2.078 2.057"}}], "run_times": ["ωB97X-D3(BJ) relaxations of a neutral species, with its vibrations, and its single points in four functionals and with spin–orbit coupling, and its ions at that structure, its Hartree–Fock orbitals and its dipole in small fields, in PySCF, 3 runs (16 to 21 atoms): 921 to 1,782 s each on 8 vCPUs (AMD EPYC, Intel Xeon).", "search over the ions' shapes, conformers and spins, with the learned potential OrbMol-v2, 5 runs (5 to 21 atoms): 27 to 103 s each on 4 vCPUs (AMD EPYC).", "ωB97X-D3(BJ) relaxations of a cation, with its vibrations, and its single points in four functionals and with spin–orbit coupling, in PySCF, 4 runs (16 to 21 atoms): 432 to 1,685 s each on 8 vCPUs (AMD EPYC, Intel Xeon).", "ωB97X-D3(BJ) relaxations of an anion, with its vibrations, and its single points in four functionals and with spin–orbit coupling, in PySCF, 3 runs (16 to 21 atoms): 777 to 3,147 s each on 8 vCPUs (AMD EPYC, Intel Xeon).", "search over shapes, conformers and spins, with the learned potential OrbMol-v2 (16 atoms): 37 s on 4 vCPUs (AMD EPYC).", "ωB97X-D3(BJ) relaxations of a neutral species, with its vibrations, and its single points in four functionals and with spin–orbit coupling, and its ions at that structure, its Hartree–Fock orbitals and its dipole in small fields, in PySCF, 2 runs (5 atoms): 64 to 114 s each on 4 vCPUs (AMD EPYC).", "ωB97X-D3(BJ) relaxations of a cation, with its vibrations, and its single points in four functionals and with spin–orbit coupling, in PySCF, 2 runs (5 atoms): 71 to 112 s each on 4 vCPUs (AMD EPYC).", "ωB97X-D3(BJ) relaxations of an anion, with its vibrations, and its single points in four functionals and with spin–orbit coupling, in PySCF, 2 runs (5 atoms): 70 to 72 s each on 4 vCPUs (AMD EPYC)."]}